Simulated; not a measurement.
{"material": "amorphous Ge₃₆Sb₃₁Te₃₃", "nominal_atomic_percent": {"Ge": 36.0, "Sb": 31.0, "Te": 33.0}, "how_its_cells_were_made": "A learned potential (a NEP) cooled 6 melts of about 100 atoms (starting temperature 1200 K) at 0.7 K/ps, under 0.3 GPa, and another, PET-MAD, annealed them. VASP, in r²SCAN+rVV10 without spin, then relaxed each glass's atoms and volume at 0 K. The melts were cooled under a load, which was chosen to bring six trial glasses near their measured densities. So fast a quench leaves more disorder than a real glass has, and the composition may really crystallise or unmix.", "cell": "Number 6 of 6. One cell's values scatter about the glass's.", "atoms_in_the_cell": {"Ge": 37, "Sb": 32, "Te": 34}, "structure": {"method": "A learned potential's quench, last relaxed in r²SCAN+rVV10 by our DFT code.", "cubic_cell_side_angstrom": 14.682, "positions_angstrom": {"Ge": [[2.14, 10.53, 7.38], [6.42, 4.03, 10.36], [14.32, 7.72, 6.44], [2.5, 13.67, 9.42], [8.38, 2.68, 13.95], [5.33, 8.47, 7.95], [7.91, 13.29, 5.85], [10.73, 11.84, 13.07], [4.43, 0.9, 0.2], [9.25, 5.32, 3.21], [4.4, 14.37, 10.85], [1.11, 2.11, 6.29], [9.84, 4.18, 1.01], [5.98, 12.93, 7.48], [14.11, 2.96, 9.74], [11.64, 12.23, 4.47], [3.88, 6.53, 1.3], [12.97, 3.76, 3.64], [6.26, 8.08, 3.93], [3.47, 4.59, 7.95], [9.44, 13.79, 12.28], [13.91, 7.32, 10.18], [5.53, 5.94, 4.8], [7.09, 13.65, 13.0], [5.68, 12.34, 11.47], [0.08, 11.22, 8.54], [12.1, 14.07, 9.83], [3.52, 3.08, 3.26], [5.31, 6.1, 7.25], [9.49, 13.4, 9.77], [0.3, 12.71, 2.08], [13.16, 11.92, 13.84], [1.61, 4.55, 6.24], [10.88, 8.42, 12.26], [5.8, 0.35, 8.85], [7.16, 4.29, 4.12], [11.53, 4.66, 12.26]], "Sb": [[10.54, 13.53, 6.64], [9.29, 10.71, 0.38], [2.58, 5.34, 10.35], [4.89, 2.37, 7.3], [14.61, 2.38, 12.35], [4.76, 8.94, 1.95], [7.62, 2.74, 6.29], [7.6, 8.75, 9.39], [11.01, 1.6, 5.78], [1.27, 2.2, 1.9], [9.62, 1.24, 3.12], [8.51, 7.81, 2.53], [1.22, 11.77, 10.9], [10.52, 9.77, 4.24], [3.3, 12.85, 6.85], [3.07, 5.65, 3.82], [10.43, 13.25, 2.26], [3.41, 1.13, 5.16], [2.27, 9.7, 3.24], [3.93, 11.81, 0.3], [1.43, 1.41, 8.87], [6.32, 9.93, 5.85], [2.66, 2.62, 11.43], [5.97, 2.97, 2.08], [4.53, 10.26, 12.61], [11.28, 5.33, 5.06], [13.78, 1.36, 4.6], [14.27, 7.03, 0.14], [2.23, 8.38, 5.83], [5.56, 4.95, 14.62], [7.26, 11.65, 9.46], [7.87, 6.77, 14.48]], "Te": [[13.56, 9.0, 12.51], [8.22, 11.66, 3.75], [11.26, 6.56, 10.25], [6.53, 13.09, 0.76], [11.9, 2.62, 1.53], [7.21, 9.22, 13.16], [13.04, 14.03, 0.91], [11.73, 9.88, 1.54], [2.92, 3.26, 14.39], [8.2, 1.14, 9.48], [14.27, 11.77, 4.43], [10.79, 10.69, 10.73], [5.97, 1.36, 12.61], [2.76, 13.94, 13.42], [6.97, 0.5, 4.34], [2.34, 7.37, 14.01], [5.07, 6.27, 11.24], [14.29, 5.25, 12.54], [13.68, 13.46, 7.7], [3.16, 9.11, 9.37], [13.0, 9.28, 8.24], [8.46, 4.62, 12.06], [2.4, 14.19, 2.54], [0.2, 5.05, 2.4], [12.83, 7.59, 4.23], [0.82, 10.72, 0.42], [4.25, 11.46, 4.21], [11.13, 6.2, 14.54], [7.64, 5.25, 8.19], [14.03, 13.65, 11.88], [8.9, 8.78, 6.87], [10.58, 1.25, 13.18], [14.17, 5.38, 7.69], [11.76, 1.97, 9.13]]}}, "density": {"method": "The volume that VASP's r²SCAN+rVV10 gave after the learned potential's quench.", "known_error": "It was about 4% under the measured density in 32 chalcogenide glasses and films.", "g_per_cm3": 5.73}, "thermal_conductivity": {"method": "Calculated by the harmonic theory of Allen and Feldman, in r²SCAN+rVV10 without spin, by our plane-wave PAW DFT code. That relaxed the cell's atoms again at its volume, to 0.003 eV/Å, and found its force constants by perturbation theory, at 300 eV and Γ. They were interpolated to 4×4×4 wavevectors. The long-ranged forces of the Born charges are left out in this cell, where the filled and empty levels at that k-point, which may be a defect's, lie within 0.5 eV, and the levels there are smeared by 0.05 eV. A mode's diffusivity sums its couplings to the others by the heat flux, and we gave that sum's delta function a Gaussian's standard deviation of 0.32 meV, which is four spacings of the lower half of the modes. The modes have Bose–Einstein statistics, and the structure is frozen at every temperature. Anharmonicity, the long free paths of sound waves, any electrons' heat and a film's interfaces are left out.", "known_error": "It usually reads low, and it failed its check on changes. For about 35 chalcogenide glasses and films at room temperature, it gave a median of about 0.75 of the measured value, and 0.6 to 1.15 for eight in ten. Most bulk selenides read about 0.7, as did Ge₂Sb₂Te₅, the best-measured film, while one laboratory's films and two Te-rich glasses mostly read high. It followed the changes among bulk Ge–Ga–Se glasses, but among like tellurides it did worse than assuming none. Other temperatures are unchecked, and many such glasses soften or crystallise below 600 K.", "at_300_k_w_per_m_k": 0.169, "along_x_y_and_z_at_300_k_w_per_m_k": [0.174, 0.173, 0.159], "by_temperature_w_per_m_k": {"100 K": 0.157, "150 K": 0.164, "200 K": 0.167, "250 K": 0.168, "300 K": 0.169, "400 K": 0.169, "500 K": 0.17, "600 K": 0.17}}, "run_times": ["r²SCAN+rVV10 relaxation, perturbation theory and Allen–Feldman sums in our DFT code (103 atoms): 3,611 s on 16 vCPUs (AMD EPYC)."]}